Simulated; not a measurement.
{"material": "amorphous SiO₂/largely crystalline HfO₂ with an oxide layer of 50% Dy and 50% Po", "family": "dipole layers between amorphous silica and largely crystalline hafnia", "design": {"dopant": "Dy", "codopant": "Po", "share": 50}, "added_cations_1e14_per_cm2": {"Dy": 3.63, "Po": 3.63}, "method": "Learned potentials made this structure. NEP89 quenched the two films, and PET-MAD relaxed them, and then, with every mass set to 25 u, melted the middle of the stack at 5000 K, held it at 3200 K for 4.5 ps, cooled it to 1400 K in 9 ps and then to 100 K, and relaxed it. r²SCAN in our DFT code at 500 eV (PAW, Γ point, dipole correction) then relaxed it for up to 12 steps, towards 0.12 eV/Å. Atoms tagged 0 stayed where the potentials put them, and those tagged 2 moved as one body. The undoped stacks' and crystalline oxides' values were calculated beforehand in our DFT code, with the same PAW files. A threshold shift is the vacuum step of a blank, which is the same stack with a layer of HfO₂, less this stack's. The learned potential is poor for open 4f shells, so it melted Y in place of Dy, and only the DFT relaxation tells the two apart. There Dy is trivalent, with its 4f electrons held in the core, so their levels are left out of the gap.", "check_against_measurements": "This method missed its check: for six elements, differences between mean shifts were 0.32 V off, where 0.25 was allowed and predicting no change gives 0.44. That supports a large change's direction, and not its size. The other quantities are unchecked. Measured with Dy alone, in other stacks: about −0.25 V from a 1 nm cap, of which an unknown share reached the interface (Van Elshocht et al., Journal of Vacuum Science and Technology B 27, 209, 2009). No measured shift was compared for Po.", "limits": "There is no silicon channel, gate metal or fixed charge, and the layer was put at the interface by hand. The potentials have no explicit long-range electrostatics. PET-MAD's energies favour large dipoles more than r²SCAN's do, so it probably exaggerates differences between layers. The slab's free faces can set its gap. The melt's height is fixed by an assumed volume for each oxide, which the added thickness mostly repeats.", "note": "This is one small glass. Its step scatters from glass to glass by 0.6 to 1.2 V, depending on the layer, so only the mean of many is a prediction. A state's shares are as our DFT code divides it among the atoms, and another division would give other shares.", "caution": "Some of these results are doubtful; see the notes after them.", "zero_of_the_shifts": "The blank only adds HfO₂ to HfO₂, which should shift nothing, yet its vacuum step lies 0.26 ± 0.05 V from that of the stack with no layer, for an unknown cause. So the zero of these shifts is unsure by about that much, and those from the blank were mostly more negative than the measured ones.", "threshold_shift_of_all_cells_V": {"mean": -0.681, "standard_error": 0.073, "cells": 126, "mean_from_the_stack_with_no_layer": -0.402}, "r2SCAN": {"vacuum_step_hafnia_less_silica_eV": -0.826, "slab_gap_eV": 3.185, "highest_filled_state_shares": {"Si": 0.0, "O": 0.94, "Hf": 0.04, "Po": 0.0, "Dy": 0.01}, "lowest_empty_state_shares": {"Si": 0.01, "O": 0.47, "Hf": 0.04, "Po": 0.46, "Dy": 0.02}, "threshold_shift_V": -0.779, "largest_force_left_eV_per_angstrom": 0.319, "dopants": {"Dy": {"effective_coordination_number": 5.3, "oxygen_bond_angstrom": 2.248, "share_of_its_oxygens_on_Si": 0.58, "share_of_its_oxygens_on_Hf": 0.42}, "Po": {"effective_coordination_number": 4.21, "oxygen_bond_angstrom": 2.115, "share_of_its_oxygens_on_Si": 0.12, "share_of_its_oxygens_on_Hf": 0.88}}, "Si_O_Si_bridges": 39, "oxygens_on_one_Si": 17, "O_O_bonds": 0}, "structure_from_the_learned_potentials": {"cell_angstrom": [10.5, 10.5, 30.0], "elements": "Si Si O O Si O O Si O Si Si Si O O O O Si Si O O O O Si O O O O O Si O Si O O O O O Si O Si O Si O O O O O O O O O Si O Si Si Si Si O Si O O O O O Si Si O O O O O O Si O Hf O Hf O O O O O O O O O Hf O Hf Hf O O O O O O Hf Hf O Hf Hf O O O O O O Hf Hf O Hf Hf Hf O O Hf O Hf O O Hf O Hf O O Hf Hf O Hf O O O O O O Hf O O O O Hf O Hf O O Po O O O O O Dy O Po O O O O Po O Dy Dy O Po Dy O O", "tags": "0110000100011010001011010101101001010110101110000001011100011110110101012221211111212112122112121111211222211121222122222222121122211122112211111111111111111111111111", "positions_angstrom": [[4.136, 7.156, 6.65], [8.041, 2.193, 17.012], [7.471, 3.795, 11.564], [8.192, 3.64, 8.968], [0.783, 10.255, 6.302], [3.46, 0.611, 9.334], [5.888, 6.121, 8.868], [4.506, 6.657, 12.279], [10.328, 5.417, 8.246], [1.398, 2.364, 6.795], [1.23, 7.497, 6.221], [7.889, 9.128, 13.457], [2.216, 3.689, 20.526], [1.045, 3.868, 6.371], [2.704, 3.404, 10.905], [9.166, 0.664, 9.167], [3.33, 0.616, 7.726], [4.938, 7.411, 9.265], [4.983, 7.73, 13.338], [4.761, 0.127, 7.187], [6.615, 1.405, 17.334], [7.375, 5.141, 13.956], [5.347, 4.935, 7.846], [3.172, 0.475, 11.893], [4.253, 4.158, 8.755], [6.949, 10.212, 12.783], [7.31, 9.97, 7.403], [1.463, 6.414, 10.046], [9.412, 7.118, 11.394], [4.71, 5.647, 6.531], [8.684, 3.998, 10.518], [0.608, 2.029, 8.176], [0.932, 1.259, 5.666], [1.007, 0.776, 10.459], [3.703, 7.352, 8.208], [5.256, 5.196, 12.347], [5.804, 9.42, 7.471], [5.224, 2.429, 10.669], [0.968, 4.06, 15.704], [8.168, 1.87, 7.021], [10.409, 1.629, 9.609], [9.794, 10.191, 6.898], [9.202, 9.808, 14.345], [3.757, 1.945, 13.937], [0.73, 8.358, 16.245], [0.265, 6.257, 5.777], [1.03, 7.616, 7.85], [5.348, 8.243, 6.403], [2.071, 10.156, 7.32], [5.714, 8.797, 8.975], [7.937, 3.423, 7.394], [9.922, 2.875, 10.582], [8.584, 0.428, 7.645], [2.461, 0.002, 10.561], [4.055, 3.313, 10.138], [1.808, 7.398, 11.278], [6.418, 3.913, 7.218], [10.377, 4.962, 6.684], [2.784, 7.264, 5.793], [4.665, 7.311, 10.807], [0.378, 7.426, 12.112], [9.2, 5.504, 11.034], [2.29, 0.041, 20.872], [0.256, 6.779, 9.015], [6.57, 4.256, 12.879], [8.398, 7.98, 12.319], [2.973, 2.084, 7.097], [9.622, 7.627, 9.823], [0.846, 8.879, 5.451], [1.57, 5.584, 16.194], [8.918, 4.305, 6.44], [9.86, 0.725, 14.995], [3.645, 0.218, 24.485], [10.265, 7.216, 23.022], [6.131, 1.966, 22.722], [8.95, 5.629, 20.362], [6.129, 5.465, 22.729], [4.65, 7.209, 20.979], [7.125, 9.195, 17.783], [9.853, 3.608, 20.681], [4.768, 3.855, 20.734], [4.872, 5.829, 18.764], [0.88, 8.964, 22.729], [1.384, 1.711, 19.052], [0.877, 5.466, 22.735], [3.75, 5.789, 16.908], [7.898, 6.654, 17.191], [2.352, 1.967, 24.114], [5.99, 0.189, 18.946], [8.893, 3.715, 24.49], [8.854, 1.971, 22.526], [7.338, 4.797, 19.602], [9.97, 0.247, 20.891], [3.607, 1.973, 22.53], [2.484, 5.203, 18.541], [10.264, 3.716, 23.019], [3.134, 1.704, 20.468], [10.079, 7.247, 20.97], [0.978, 3.819, 18.974], [8.762, 1.77, 20.318], [6.13, 8.965, 22.726], [9.034, 2.142, 18.311], [1.443, 3.109, 16.958], [3.605, 8.964, 22.533], [3.643, 3.715, 24.488], [8.851, 5.465, 22.533], [2.351, 5.464, 24.118], [3.518, 9.013, 20.434], [7.621, 10.401, 20.106], [8.983, 8.947, 20.418], [2.351, 8.964, 24.117], [5.131, 8.454, 15.174], [8.894, 0.218, 24.48], [8.892, 7.216, 24.492], [7.6, 8.964, 24.114], [10.291, 5.484, 18.882], [10.268, 0.216, 23.013], [6.452, 3.714, 24.54], [3.602, 5.465, 22.532], [7.602, 1.967, 24.11], [3.642, 7.215, 24.487], [5.018, 0.216, 23.015], [6.454, 0.218, 24.54], [1.202, 3.714, 24.546], [3.496, 5.596, 20.371], [7.6, 5.464, 24.117], [6.766, 2.119, 19.953], [8.303, 5.321, 15.701], [1.205, 0.217, 24.54], [1.202, 7.218, 24.549], [6.452, 7.216, 24.542], [9.871, 4.139, 15.821], [4.844, 0.236, 20.856], [4.125, 1.419, 18.667], [5.014, 3.715, 23.014], [8.854, 8.962, 22.532], [2.184, 9.402, 18.447], [2.271, 7.352, 20.17], [0.88, 1.968, 22.726], [5.015, 7.214, 23.016], [5.362, 7.092, 16.66], [6.388, 7.428, 18.443], [9.897, 8.654, 18.602], [0.056, 0.298, 16.456], [1.106, 7.565, 18.345], [9.598, 6.774, 15.082], [2.197, 8.877, 10.665], [3.236, 7.383, 15.544], [8.576, 1.548, 15.605], [7.415, 3.678, 16.707], [1.984, 2.351, 12.872], [0.348, 1.388, 13.974], [1.217, 7.079, 14.766], [4.933, 8.92, 18.948], [6.146, 2.858, 13.576], [1.543, 3.985, 14.23], [4.389, 4.13, 16.281], [1.942, 0.74, 17.351], [4.899, 10.353, 15.388], [5.142, 2.212, 15.515], [8.84, 8.558, 16.439], [2.837, 6.669, 12.318], [5.853, 3.661, 18.943], [5.246, 1.088, 12.464], [7.196, 8.405, 14.766], [7.69, 7.367, 20.043]]}, "structure_after_r2SCAN": {"cell_angstrom": [10.5, 10.5, 30.0], "elements": "Si Si O O Si O O Si O Si Si Si O O O O Si Si O O O O Si O O O O O Si O Si O O O O O Si O Si O Si O O O O O O O O O Si O Si Si Si Si O Si O O O O O Si Si O O O O O O Si O Hf O Hf O O O O O O O O O Hf O Hf Hf O O O O O O Hf Hf O Hf Hf O O O O O O Hf Hf O Hf Hf Hf O O Hf O Hf O O Hf O Hf O O Hf Hf O Hf O O O O O O Hf O O O O Hf O Hf O O Po O O O O O Dy O Po O O O O Po O Dy Dy O Po Dy O O", "tags": "0110000100011010001011010101101001010110101110000001011100011110110101012221211111212112122112121111211222211121222122222222121122211122112211111111111111111111111111", "positions_angstrom": [[4.136, 7.156, 6.65], [8.304, 1.968, 16.687], [7.453, 3.783, 11.517], [8.192, 3.64, 8.968], [0.783, 10.255, 6.302], [3.46, 0.611, 9.334], [5.888, 6.121, 8.868], [4.495, 6.608, 12.246], [10.328, 5.417, 8.246], [1.398, 2.364, 6.795], [1.23, 7.497, 6.221], [7.862, 8.999, 13.42], [2.406, 3.41, 20.083], [1.045, 3.868, 6.371], [2.759, 3.229, 10.841], [9.166, 0.664, 9.167], [3.33, 0.616, 7.726], [4.938, 7.411, 9.265], [5.041, 7.659, 13.286], [4.761, 0.127, 7.187], [6.982, 1.02, 16.983], [7.259, 5.102, 13.889], [5.347, 4.935, 7.846], [3.283, 0.273, 11.801], [4.253, 4.158, 8.755], [6.958, 10.143, 12.786], [7.31, 9.97, 7.403], [1.454, 6.355, 10.028], [9.388, 7.065, 11.361], [4.71, 5.647, 6.531], [8.696, 3.963, 10.507], [0.608, 2.029, 8.176], [0.932, 1.259, 5.666], [1.042, 0.753, 10.457], [3.703, 7.352, 8.208], [5.181, 5.112, 12.266], [5.804, 9.42, 7.471], [5.316, 2.358, 10.5], [1.012, 3.847, 15.382], [8.168, 1.87, 7.021], [10.426, 1.608, 9.609], [9.794, 10.191, 6.898], [9.268, 9.549, 14.188], [3.886, 1.605, 13.84], [0.811, 7.985, 16.22], [0.265, 6.257, 5.777], [1.03, 7.616, 7.85], [5.348, 8.243, 6.403], [2.071, 10.156, 7.32], [5.714, 8.797, 8.975], [7.937, 3.423, 7.394], [9.927, 2.841, 10.578], [8.584, 0.428, 7.645], [2.471, -0.083, 10.499], [4.099, 3.226, 10.065], [1.786, 7.357, 11.241], [6.418, 3.913, 7.218], [10.377, 4.962, 6.684], [2.784, 7.264, 5.793], [4.643, 7.302, 10.793], [0.354, 7.399, 12.066], [9.222, 5.459, 11.007], [2.551, -0.17, 20.499], [0.256, 6.779, 9.015], [6.504, 4.188, 12.808], [8.316, 7.864, 12.263], [2.973, 2.084, 7.097], [9.609, 7.612, 9.807], [0.846, 8.879, 5.451], [1.652, 5.329, 15.874], [8.918, 4.305, 6.44], [10.036, 0.414, 14.768], [3.952, -0.085, 24.032], [10.571, 6.913, 22.568], [6.438, 1.663, 22.268], [9.072, 5.304, 19.961], [6.435, 5.162, 22.275], [5.08, 6.866, 20.43], [7.454, 8.842, 17.955], [10.08, 3.34, 20.277], [4.963, 3.482, 20.325], [4.95, 5.397, 18.389], [1.186, 8.661, 22.276], [1.675, 1.403, 18.64], [1.184, 5.164, 22.281], [3.812, 5.539, 16.61], [7.959, 6.391, 17.065], [2.658, 1.664, 23.66], [6.216, -0.064, 18.648], [9.2, 3.412, 24.036], [9.161, 1.668, 22.072], [7.387, 4.664, 19.207], [10.203, -0.07, 20.432], [3.914, 1.67, 22.076], [2.51, 5.037, 18.214], [10.571, 3.413, 22.565], [3.398, 1.5, 20.038], [10.379, 6.958, 20.385], [1.087, 3.463, 18.545], [9.02, 1.49, 19.962], [6.436, 8.662, 22.273], [9.366, 1.979, 17.941], [1.513, 2.873, 16.581], [3.912, 8.661, 22.079], [3.949, 3.412, 24.034], [9.158, 5.162, 22.08], [2.657, 5.162, 23.665], [3.672, 8.778, 20.024], [7.725, 10.288, 20.041], [8.955, 8.738, 19.978], [2.657, 8.661, 23.663], [5.094, 8.282, 15.18], [9.2, -0.084, 24.026], [9.198, 6.913, 24.038], [7.906, 8.661, 23.661], [10.353, 5.138, 18.414], [10.574, -0.087, 22.559], [6.759, 3.412, 24.086], [3.909, 5.162, 22.078], [7.908, 1.664, 23.656], [3.948, 6.912, 24.033], [5.324, -0.086, 22.562], [6.761, -0.085, 24.086], [1.509, 3.411, 24.092], [3.676, 5.253, 19.992], [7.906, 5.162, 23.663], [7.071, 1.944, 19.497], [8.35, 5.147, 15.536], [1.511, -0.086, 24.086], [1.508, 6.915, 24.096], [6.758, 6.913, 24.088], [9.92, 3.964, 15.49], [5.071, -0.031, 20.435], [4.477, 1.292, 18.272], [5.32, 3.412, 22.561], [9.16, 8.659, 22.078], [2.346, 9.026, 18.206], [2.547, 7.022, 20.014], [1.186, 1.665, 22.273], [5.321, 6.911, 22.562], [5.444, 6.878, 16.545], [6.39, 7.053, 18.461], [10.023, 8.505, 18.32], [0.173, -0.055, 16.233], [1.07, 7.148, 18.425], [9.61, 6.597, 14.879], [2.142, 8.813, 10.574], [3.294, 7.17, 15.337], [8.861, 1.426, 15.26], [7.534, 3.407, 16.471], [2.115, 2.086, 12.741], [0.602, 0.922, 13.74], [1.222, 6.925, 14.638], [5.061, 8.699, 18.555], [6.12, 2.765, 13.464], [1.545, 3.761, 13.897], [4.483, 3.874, 16.02], [2.102, 0.207, 17.044], [4.688, 10.101, 15.721], [5.199, 1.906, 15.437], [8.941, 8.309, 16.332], [2.825, 6.655, 12.286], [6.04, 3.353, 18.514], [5.348, 1.019, 12.269], [7.173, 8.36, 14.766], [7.862, 7.025, 19.934]]}, "notes_on_the_results": {"known_limit": "Where our DFT code holds a lanthanide's 4f shell in the core, it uses pslibrary's PAW files with an added f projector. That projector was set by agreement with VASP, so a repeat in VASP isn't wholly independent. "}, "run_times": ["melt and quench of 2 cells with the learned potential PET-MAD, 64 runs (166 atoms): 2,064 to 7,037 s each on 4 vCPUs (AMD EPYC, Intel Xeon).", "r²SCAN relaxation in our DFT code, 128 runs (166 atoms): 518 to 2,985 s each on 16 vCPUs (AMD EPYC, Intel Xeon).", "HSE06 single point in our DFT code, 4 runs (166 atoms): 875 to 1,582 s each on 16 vCPUs (AMD EPYC, Intel Xeon)."]}